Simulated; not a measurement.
{"formula": "CaRh6Ge3Sb", "space_group": "P-6m2", "property": "plasma frequency and Fermi velocity", "method": {"name": "r²SCAN", "program": "The DFT code and BoltzTraP2 26.3.1", "known_error": "In our tests on 28 metals, its plasma frequencies missed the measured ones by 13% in the median and were mostly too high, most of all in the magnets Fe and FeSn, at 1.7 and 2.6 times the measured."}, "notes": ["BoltzTraP2 interpolated the bands from 273 irreducible k-points. The sums over the Fermi surface are at 300 K, without spin–orbit coupling. The plasma frequency is Drude's, unscreened. All electrons are taken to have one mean free path λ, which isn't calculated. Correlations that make electrons heavier are left out."], "values": {"plasma_frequency_eV": 3.21, "rms_fermi_velocity_1e5_m_per_s": 4.5, "resistivity_times_mean_free_path_1e-16_ohm_m2": 22.5, "lowest_plasma_frequency_eV": 3.12, "highest_plasma_frequency_eV": 3.39, "resistivity_times_mean_free_path_along_best_axis_1e-16_ohm_m2": 19.6, "resistivity_times_mean_free_path_along_worst_axis_1e-16_ohm_m2": 24.2}, "structure": {"cell": {"a": 7.306, "c": 3.84}, "sites": [["Ca", "1a", 0, 0, 0], ["Rh", "3j", 0.5378, 0.4622, 0], ["Rh", "3k", 0.1927, 0.8073, 0.5], ["Ge", "3k", 0.8026, 0.1974, 0.5], ["Sb", "1c", "1/3", "2/3", 0]], "relaxed_in": "r²SCAN", "starting_structure": "a calculated one, made by putting other elements into a structure from the Materials Project or the Crystallography Open Database and relaxing it with the learned potential PET-OMat"}, "ground_state": {"method": "r²SCAN", "program": "dft", "energy_above_hull_meV_per_atom": 22, "magnetic_order": "none"}, "notes_on_the_results": {"notes": ["The plasma frequency is 3.12 eV in the ab plane and 3.39 along c, with a root mean square of 3.21. On their own k-mesh, these sums have 0.32 states per eV and atom at the Fermi level.", "The resistivity times λ is 24.2 × 10⁻¹⁶ Ω m² in the ab plane and 19.6 along c, with a harmonic mean of 22.5."]}, "run_times": {"this_property": ["r²SCAN single point with band energies (11 atoms, 360 k-points, bands at 56 k-points): 31 s on 4 vCPUs (AMD EPYC).", "r²SCAN single point with band energies, 4 runs (11 atoms, 360 k-points): from 15 s (bands at 108 k-points) to 36 s (bands at 320 k-points) on 16 vCPUs (AMD EPYC), summing to 1.8 min.", "BoltzTraP2, band interpolation and Boltzmann transport, 3 runs (11 atoms, 6 bands): from 4 s (56 irreducible k-points) to 5 s (108 irreducible k-points) on 4 vCPUs (AMD EPYC), summing to 13 s.", "Together these used 32 vCPU-minutes."]}}